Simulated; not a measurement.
{"formula": "Ag2AuBr6", "space_group": "P2_1/c", "property": "plasma frequency and Fermi velocity", "method": {"name": "r²SCAN+rVV10", "program": "The DFT code and BoltzTraP2 26.3.1", "known_error": "In our tests on 28 metals, its plasma frequencies missed the measured ones by 13% in the median and were mostly too high, most of all in the magnets Fe and FeSn, at 1.7 and 2.6 times the measured."}, "notes": ["BoltzTraP2 interpolated the bands from 14076 irreducible k-points. The sums over the Fermi surface are at 300 K, without spin–orbit coupling. The plasma frequency is Drude's, unscreened. All electrons are taken to have one mean free path λ, which isn't calculated. Correlations that make electrons heavier are left out."], "caution": "Some of these results are doubtful; see the notes after them.", "structure": {"cell": {"a": 6.479, "b": 6.881, "c": 12.5, "beta": 115.49}, "sites": [["Ag", "4e", 0.3425, 0.1435, 0.8301], ["Au", "2a", 0, 0, 0], ["Br", "4e", 0.1067, 0.1958, 0.4335], ["Br", "4e", 0.2148, 0.6868, 0.4116], ["Br", "4e", 0.4396, 0.0161, 0.2759]], "relaxed_in": "r²SCAN+rVV10", "starting_structure": "a calculated one from the Alexandria database"}, "values": {"plasma_frequency_eV": 1.55, "rms_fermi_velocity_1e5_m_per_s": 2.88, "resistivity_times_mean_free_path_1e-16_ohm_m2": 59.2, "lowest_plasma_frequency_eV": 0.15, "highest_plasma_frequency_eV": 2.28, "resistivity_times_mean_free_path_along_best_axis_1e-16_ohm_m2": 27.5, "resistivity_times_mean_free_path_along_worst_axis_1e-16_ohm_m2": null}, "ground_state": {"method": "r²SCAN+rVV10", "program": "dft", "energy_above_hull_meV_per_atom": 24, "magnetic_order": "none"}, "notes_on_the_results": {"notes": ["The plasma frequency is 2.28 eV along b, 1.43 at 11° from [10−1] and 0.15 at 27° from [101], with a root mean square of 1.55. On their own k-mesh, these sums have 0.31 states per eV and atom at the Fermi level.", "The resistivity times λ is 27.5 × 10⁻¹⁶ Ω m² along b, 70.5 at 11° from [10−1] and 6500 at 27° from [101], with a harmonic mean of 59.2. A product of over 999 isn't given as a value, since it is only rough, and the k-mesh's noise can make it far too low.", "A plasma frequency under 0.2 eV may be mostly the k-mesh's noise.", "The remaining notes are on the crystal's structure and ground state.", "In our runs, under 1% of the halogen-rich crystals that began from a measured structure were metals without moments. So the real crystal may distort, split its valences or take moments, and have a gap, though HSE06 seldom opened one in such a metal's own structure."]}, "run_times": {"this_property": ["r²SCAN+rVV10 single point with band energies, 43 runs (18 atoms, 90 k-points): from 18 s (bands at 53 k-points) to 95 s (bands at 594 k-points) on 16 vCPUs, summing to 39 min.", "BoltzTraP2, band interpolation and Boltzmann transport, 5 runs (18 atoms, 5 bands): from 2 s (53 irreducible k-points) to 22 s (2,374 irreducible k-points) on 4 vCPUs (Intel Xeon), summing to 33 s.", "BoltzTraP2, band interpolation and Boltzmann transport, 2 runs (18 atoms, 5 bands): 85 s (6,643 irreducible k-points) and 9.9 min (14,076 irreducible k-points) on 32 vCPUs.", "Together these used 17 vCPU-hours."]}}